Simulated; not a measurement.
{"property": "core-level binding energies and their shifts (XPS)", "surface": "bare Ir(111)", "species": "BMe3 (trimethylborane), adsorbed whole. 3 of its H are each bonded to 1 Ir of the surface; 3 of its C are each bonded to 1 Ir of the surface; its B is bonded to 3 Ir of the surface.", "series": ["Core levels after adsorption of compounds of B on bare Ir(111), changing the ligands", "Core levels after adsorption of the compounds MMe3 on bare Ir(111), changing the central atom M", "Core levels after adsorption of BMe3 on the close-packed faces of bare metals, changing the metal"], "slab": "The slab was cut from the bulk crystal, with 4 atomic layers. The lowest 2 are held at the bulk's places. Here its cell has 64 Ir, B, 3 C and 9 H in all, on 1.02 nm², which makes 0.98 of the added species per nm².", "definition": "A binding energy is the energy that takes one electron out of that atom's core shell, with the other electrons relaxed and the nuclei held, as in the main line of an X-ray photoelectron spectrum (XPS). It counts from the Fermi level. For a shift from a gas, the clean face's work function is added. A shift is this line less the other, so that a positive one is a higher binding energy. Its initial-state part is the change in the depth of the shell's Kohn–Sham level without a hole, and its final-state part is the rest, which is negative where the hole is better screened. Satellites, multiplets and vibrations are left out.", "method": "Plane-wave PAW DFT in VASP 6.6.1, in r²SCAN, RPBE and PBEsol, all on that one structure, with a cutoff of 450 eV, real-space projectors, Gaussian smearing of 0.15 eV, a shifted 3×3 mesh, and the Coulomb kernel cut off across the vacuum. The PAW files are Ir, B, C and H. Each energy is the difference of two self-consistent total energies, with and without the hole (ΔSCF). The hole is spherical and has no spin, and the rest of the core is frozen. The runs have no spin. The electron goes to the Fermi level. Our own classical correction, for a charge and its mirror image with the calculated dipole, takes out the repulsion of the hole's periodic images. Charges are Bader's, from critic2, and count the hole's own. They're only a rough guide to a shift, since a hole makes its atom's basin swell, and the border between two atoms of one element moves easily. So a species' gain of Bader electrons overstates what the hole draws from the slab, most of all where its atom is bonded to the surface. A bond here is a distance within about 0.4 Å of the sum of two covalent radii.", "scale": "The calculation gives only differences, so each functional is made to match one measured line of each element, which no shift depends on: B 1s at 199.98 eV in BCl3 gas (as given by Beach, 1985); C 1s at 290.84 eV in CH4 gas (as given by Wang and Chong, 2025); Ir 4f7/2 at 60.8 eV from the Fermi level in iridium (as given by the X-Ray Data Booklet).", "known_errors": "Our lab check was on faces of metals, clean and with atoms or small molecules. r²SCAN missed 19 measured shifts of the substrate's own top atoms by 0.07 eV on average, or 20% of their mean size (RPBE by 0.06 eV and PBEsol by 0.06 eV), and by 0.1 at most, and had the right sign in 15 of the 15 of 0.2 eV or more. It missed 34 binding energies by 0.20 eV on average, or 0.05% (RPBE by 0.26 eV and PBEsol by 0.27 eV), and by 0.7 at most. In a change of those from one species or surface to another it missed by 0.29 eV, or 23% of the changes' mean size. That met our own marks. It had no case like this one, with such a species on this sort of substrate, so these values' errors may be larger. On the molecules by which we chose the PAW files, r²SCAN's shifts differed on average from those of all-electron PySCF, whose whole core relaxes, by 0.10 eV for B (3%; 5 molecules; 0.12 eV in the final-state part alone) and 0.05 eV for C (1%; 10 molecules; 0.03 eV in the final-state part alone). No all-electron calculation has tested the frozen core of Ir. In tests on Al, Cu or Ru, a line moved by 0.02 eV on average and 0.07 at most with the holes twice as far apart, at the same coverage (6 holes, in PBEsol); by 0.01 eV on average and 0.02 at most with a finer k-mesh (6 holes, in PBEsol); by 0.04 eV on average and 0.14 at most with a cutoff of 600 eV and exact projectors (6 holes, in r²SCAN). At the top of a tall species the holes' distance moved one by 0.11 eV. No thicker slab of a metal was tested. No shift of a surface species from a free molecule was checked against measurements, and such a one also has the error of the face's vacuum level. The lines are for this coverage, and include the field of the species in the other cells. In three PBEsol tests outside metals, a quarter of the coverage moved a line by 0.14 to 0.37 eV, or 14 to 27% of the species' change to the vacuum level. A line also depends on its structure: bonds 0.02 Å shorter moved one molecule's Hf 4f by 0.22 eV.", "substrate": {"about": "Its own lines are of a hole in a supercell of 64 atoms of the bulk crystal, at the slab's calculated lattice. The scales' crystals have lattices of their own, so even a pure metal's line can differ a little from the one that sets its scale.", "binding_energy_eV": {"Ir 4f7/2": {"r²SCAN": 60.81, "RPBE": 60.81, "PBEsol": 60.81}}, "clean_face's_work_function_eV": {"r²SCAN": 5.56, "RPBE": 5.35, "PBEsol": 5.64}, "work_function_with_the_species_in_r²SCAN_eV": 4.46}, "lines": [{"line": "B 1s", "atom": "B1", "which_is": "B in BMe3, bonded to 3 C, and to 3 Ir of the surface", "atoms_like_it_with_itself": 1, "bond_lengths_ang": {"C": [1.61, 1.61, 1.61], "surface Ir": [2.55, 2.57, 2.57]}, "height_over_the_clean_face's_outermost_heavy_atom_ang": 2.1, "binding_energy_eV": {"r²SCAN": 189.06, "RPBE": 189.38, "PBEsol": 189.32}, "shifts": [{"from": "free BMe3's B bonded to 3 C", "eV": {"r²SCAN": -1.29, "RPBE": -1.43, "PBEsol": -1.19}, "initial-state_part_in_r²SCAN_eV": 2.28, "final-state_part_in_r²SCAN_eV": -3.57}], "in_r²SCAN": {"bader_charge_without_and_with_the_hole_e": [1.8, 0.03], "species'_gain_of_bader_electrons_with_the_hole": 0.89, "correction_for_the_hole's_images_already_included_eV": -0.01}}, {"line": "C 1s", "atom": "C2", "which_is": "C in BMe3, bonded to 3 H and B, and to Ir of the surface", "atoms_like_it_with_itself": 3, "bond_lengths_ang": {"H": [1.09, 1.09, 1.17], "B": [1.61], "surface Ir": [2.37]}, "height_over_the_clean_face's_outermost_heavy_atom_ang": 2.5, "binding_energy_eV": {"r²SCAN": 283.64, "RPBE": 283.68, "PBEsol": 283.68}, "shifts": [{"from": "free BMe3's C bonded to 3 H and B", "eV": {"r²SCAN": -0.69, "RPBE": -0.85, "PBEsol": -0.62}, "initial-state_part_in_r²SCAN_eV": 2.38, "final-state_part_in_r²SCAN_eV": -3.07}], "in_r²SCAN": {"bader_charge_without_and_with_the_hole_e": [-0.7, -1.37], "species'_gain_of_bader_electrons_with_the_hole": 0.58, "correction_for_the_hole's_images_already_included_eV": -0.02}}, {"line": "Ir 4f7/2", "atom": "Ir3", "which_is": "surface Ir bonded to H and 9 Ir, and to C and B of the species", "atoms_like_it_with_itself": 3, "bond_lengths_ang": {"H": [1.85], "Ir": "2.71 to 2.78", "species C": [2.37], "species B": [2.57]}, "height_over_the_clean_face's_outermost_heavy_atom_ang": 0.1, "binding_energy_eV": {"r²SCAN": 60.64, "RPBE": 60.63, "PBEsol": 60.64}, "shifts": [{"from": "the substrate's own line", "eV": {"r²SCAN": -0.17, "RPBE": -0.18, "PBEsol": -0.17}, "initial-state_part_in_r²SCAN_eV": -0.24, "final-state_part_in_r²SCAN_eV": 0.07}], "in_r²SCAN": {"bader_charge_without_and_with_the_hole_e": [0.01, -0.13], "correction_for_the_hole's_images_already_included_eV": 0.0}}], "agreement_of_the_functionals": {"shifts_whose_sign_they_agree_on": 3, "shifts_whose_sign_they_disagree_on": 0, "their_mean_span": "0.16 eV, or 22% of the shifts' mean size"}, "clean_face's_top_atoms'_binding_energies_in_r²SCAN_eV": ["Ir bonded to 9 Ir, 0.0 Å deep: 60.34", "Ir bonded to 12 Ir, 2.2 Å deep: 60.96"], "structure": {"about": "In Å, with z along the outward normal. The atoms with lines are numbered, and the rest of the species and the slab's nearest atoms follow.", "cell_ang": [[10.844, 0.0, 0.0], [-5.422, 9.391, 0.0], [0.0, 0.0, 20.0]], "atoms": ["B1 0.00 0.00 0.00", "C2 1.35 0.80 0.37", "Ir3 0.02 -1.61 -2.00", "H 1.12 1.74 0.87", "H 2.17 1.19 -0.36", "H 2.01 0.17 0.97", "C 0.02 -1.57 0.37", "H 0.92 -1.82 0.92", "H -0.88 -1.85 0.92", "H 0.04 -2.48 -0.36", "C -1.36 0.77 0.37", "H -2.06 0.11 0.90", "H -2.14 1.24 -0.37", "H -1.16 1.67 0.94", "Ir -1.38 0.80 -1.99", "Ir 1.40 0.79 -2.00", "Ir 2.71 -6.23 -2.11", "Ir 1.39 -3.95 -2.11", "Ir 4.11 0.77 -2.11", "Ir 6.75 0.77 -2.11", "Ir -1.37 -3.94 -2.11", "Ir -2.69 -6.24 -2.11", "Ir 0.01 -3.13 -4.25", "Ir -1.33 -0.79 -4.21", "Ir 1.36 -0.78 -4.21", "Ir 2.77 -1.60 -2.10", "Ir -2.74 -1.60 -2.10", "Ir -5.41 -6.22 -2.10"]}, "run_times": ["the ground state of a slab in VASP, in PBEsol and then RPBE and then r²SCAN (77 atoms): 1,875 s on 16 vCPUs (AMD EPYC).", "a core hole of a slab in VASP, in PBEsol and then RPBE and then r²SCAN, 3 runs (77 atoms): 1,655 to 2,584 s each on 16 vCPUs (AMD EPYC, Intel Xeon)."]}